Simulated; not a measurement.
{"property": "core-level binding energies and their shifts (XPS)", "surface": "bare Cu(111)", "species": "H (hydrogen atom), adsorbed whole. It is bonded to 3 Cu of the surface, in a hollow with no atom of the next layer beneath it.", "structure_from": "r²SCAN+rVV10 in our DFT code relaxed it, after a search with a learned potential. It's the lowest structure found in which the adsorbate stays whole, and its reactions, which may lead lower, weren't searched for. In that functional it lies at -2.69 eV from the clean slab and the free adsorbate.", "series": ["Core levels after adsorption of single atoms on bare Cu(111), changing the element", "Core levels after adsorption of H on the close-packed faces of bare metals, changing the metal", "Core levels after adsorption of H on bare Cu, changing the face", "Core levels after adsorption of H on the metals, nitrides and oxides that meet in selective deposition, changing the surface"], "slab": "The slab was cut from the bulk crystal, with 4 atomic layers. The lowest 2 are held at the bulk's places. Here its cell has 64 Cu and H in all, on 0.88 nm², which makes 1.14 of the added species per nm².", "definition": "A binding energy is the energy that takes one electron out of that atom's core shell, with the other electrons relaxed and the nuclei held, as in the main line of an X-ray photoelectron spectrum (XPS). It counts from the Fermi level. For a shift from a gas, the clean face's work function is added. A shift is this line less the other, so that a positive one is a higher binding energy. Its initial-state part is the change in the depth of the shell's Kohn–Sham level without a hole, and its final-state part is the rest, which is negative where the hole is better screened. Satellites, multiplets and vibrations are left out.", "method": "Plane-wave PAW DFT in VASP 6.6.1, in r²SCAN, RPBE and PBEsol, all on that one structure, with a cutoff of 450 eV, real-space projectors, Gaussian smearing of 0.15 eV, a shifted 4×4 mesh, and the Coulomb kernel cut off across the vacuum. The PAW files are Cu and H. Each energy is the difference of two self-consistent total energies, with and without the hole (ΔSCF). The hole is spherical and has no spin, and the rest of the core is frozen. The runs have no spin. The electron goes to the Fermi level. Our own classical correction, for a charge and its mirror image with the calculated dipole, takes out the repulsion of the hole's periodic images. Charges are Bader's, from critic2, and count the hole's own. They're only a rough guide to a shift, since a hole makes its atom's basin swell, and the border between two atoms of one element moves easily. So a species' gain of Bader electrons overstates what the hole draws from the slab, most of all where its atom is bonded to the surface. A bond here is a distance within about 0.4 Å of the sum of two covalent radii.", "scale": "The calculation gives only differences, so each functional is made to match one measured line of each element, which no shift depends on: Cu 2p3/2 at 932.7 eV from the Fermi level in copper (as given by the X-Ray Data Booklet).", "known_errors": "Our lab check was on faces of metals, clean and with atoms or small molecules. r²SCAN missed 19 measured shifts of the substrate's own top atoms by 0.07 eV on average, or 20% of their mean size (RPBE by 0.06 eV and PBEsol by 0.06 eV), and by 0.1 at most, and had the right sign in 15 of the 15 of 0.2 eV or more. It missed 34 binding energies by 0.20 eV on average, or 0.05% (RPBE by 0.26 eV and PBEsol by 0.27 eV), and by 0.7 at most. In a change of those from one species or surface to another it missed by 0.29 eV, or 23% of the changes' mean size. That met our own marks. On the molecules by which we chose the PAW files, r²SCAN's shifts differed on average from those of all-electron PySCF, whose whole core relaxes, by 0.09 eV for Cu (16%; 3 molecules; 0.10 eV in the final-state part alone). In tests on Al, Cu or Ru, a line moved by 0.02 eV on average and 0.07 at most with the holes twice as far apart, at the same coverage (6 holes, in PBEsol); by 0.01 eV on average and 0.02 at most with a finer k-mesh (6 holes, in PBEsol); by 0.04 eV on average and 0.14 at most with a cutoff of 600 eV and exact projectors (6 holes, in r²SCAN). At the top of a tall species the holes' distance moved one by 0.11 eV. No thicker slab of a metal was tested. No shift of a surface species from a free molecule was checked against measurements, and such a one also has the error of the face's vacuum level. The lines are for this coverage, and include the field of the species in the other cells. In three PBEsol tests outside metals, a quarter of the coverage moved a line by 0.14 to 0.37 eV, or 14 to 27% of the species' change to the vacuum level. A line also depends on its structure: bonds 0.02 Å shorter moved one molecule's Hf 4f by 0.22 eV.", "substrate": {"about": "Its own lines are of a hole in a supercell of 64 atoms of the bulk crystal, at the slab's calculated lattice. The scales' crystals have lattices of their own, so even a pure metal's line can differ a little from the one that sets its scale.", "binding_energy_eV": {"Cu 2p3/2": {"r²SCAN": 932.8, "RPBE": 932.81, "PBEsol": 932.81}}, "clean_face's_work_function_eV": {"r²SCAN": 4.85, "RPBE": 4.61, "PBEsol": 4.92}, "work_function_with_the_species_in_r²SCAN_eV": 4.84}, "lines": [{"line": "Cu 2p3/2", "atom": "Cu1", "which_is": "surface Cu bonded to H and 9 Cu", "atoms_like_it_with_itself": 3, "bond_lengths_ang": {"H": [1.72], "Cu": "2.51 to 2.55"}, "height_over_the_clean_face's_outermost_heavy_atom_ang": 0.0, "binding_energy_eV": {"r²SCAN": 932.69, "RPBE": 932.71, "PBEsol": 932.72}, "shifts": [{"from": "the substrate's own line", "eV": {"r²SCAN": -0.11, "RPBE": -0.1, "PBEsol": -0.1}, "initial-state_part_in_r²SCAN_eV": -0.14, "final-state_part_in_r²SCAN_eV": 0.03}], "in_r²SCAN": {"bader_charge_without_and_with_the_hole_e": [0.07, 0.56], "correction_for_the_hole's_images_already_included_eV": 0.0}}], "agreement_of_the_functionals": {"shifts_whose_sign_they_agree_on": 0, "shifts_whose_sign_they_disagree_on": 0, "other_shifts_within_0.1_eV_of_zero_in_one_or_more": 1, "their_mean_span": "0.01 eV, or 13% of the shifts' mean size"}, "clean_face's_top_atoms'_binding_energies_in_r²SCAN_eV": ["Cu bonded to 9 Cu, 0.0 Å deep: 932.48", "Cu bonded to 12 Cu, 2.0 Å deep: 932.77"], "structure": {"about": "In Å, with z along the outward normal. The atoms with lines are numbered, and the rest of the species and the slab's nearest atoms follow.", "cell_ang": [[10.07, 0.0, 0.0], [-5.035, 8.721, 0.0], [0.0, 0.0, 18.0]], "atoms": ["Cu1 0.00 0.00 0.00", "H -1.25 -0.73 0.93", "Cu 1.25 0.71 -2.06", "Cu -1.26 -2.18 0.00", "Cu -2.52 0.00 0.01", "Cu 2.52 0.00 -0.05", "Cu 1.26 2.18 -0.05", "Cu -1.25 0.72 -2.08", "Cu 1.27 -2.19 -0.05", "Cu -1.26 2.20 -0.06", "Cu 0.01 -1.46 -2.09", "Cu -2.51 -1.46 -2.08", "Cu 0.01 2.90 -2.08", "Cu 2.53 -1.46 -2.07"]}, "run_times": ["the ground state of a slab in VASP, in PBEsol and then RPBE and then r²SCAN (65 atoms): 1,041 s on 16 vCPUs (AMD EPYC).", "a core hole of a slab in VASP, in PBEsol and then RPBE and then r²SCAN (65 atoms): 2,533 s on 16 vCPUs (AMD EPYC)."]}